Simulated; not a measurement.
{"formula": "GdYO2S", "space_group": "P3m1", "property": "electric field gradients and quadrupole couplings", "method": {"name": "r²SCAN", "program": "dft", "known_error": "In our tests on 74 crystals, none a known magnet or with a U, 83 quadrupole couplings lay typically 10% from the measured ones, but small ones can be far off, and in four salts with nearly degenerate d orbitals Fe's Mössbauer splittings were mostly 1.6 to 3 times too large."}, "notes": ["The gradients are for atoms at rest. Vzz is the tensor's principal value of largest size. A coupling is the size of eQVzz/h, for the isotope's tabulated quadrupole moment Q (Stone, IAEA, INDC(NDS)-0833, 2021). A site's number counts its element's sites in the structure's order.", "Spin–orbit coupling is left out, which can move the gradients at and beside Gd. In our tests it moved some heavy elements' by next to nothing, and Bi's in Bi₂Se₃ by over half.", "The gradient at Gd is less sure than the known error says: in our tests on three metals, Gd's was 0.4 to 1.6 times the measured one.", "The gradients are those of the magnetic state, whose order, uneven filling of the orbitals or slight distortion can give a site a gradient or an asymmetry that the structure's symmetry forbids. Where it makes a site's atoms differ, the largest is given. An NQR line leaves out the hyperfine field of that order, which would split it.", "The remaining notes are on the crystal's structure and ground state.", "The gap in r²SCAN is typically 20 to 30% too narrow, by our tests.", "r²SCAN can choose the wrong magnetic order, or give one to a crystal that really has none."], "values": {"sites": {"Gd": {"Vzz_1e21_V_per_m2": 1.56, "asymmetry": 0.01, "isotope": "155Gd", "quadrupole_coupling_size_MHz": 48.0, "highest_NQR_line_MHz": 24.0}, "Y": {"Vzz_1e21_V_per_m2": 0.94, "asymmetry": 0.0}, "O1": {"Vzz_1e21_V_per_m2": -1.69, "asymmetry": 0.0, "Vzz_axis": "along c (towards a neighbouring Gd)", "isotope": "17O", "quadrupole_coupling_size_MHz": 1.04, "highest_NQR_line_MHz": 0.313}, "O2": {"Vzz_1e21_V_per_m2": -1.33, "asymmetry": 0.01, "Vzz_axis": "along c (towards a neighbouring Y)", "isotope": "17O", "quadrupole_coupling_size_MHz": 0.826, "highest_NQR_line_MHz": 0.248}, "S": {"Vzz_1e21_V_per_m2": 1.58, "asymmetry": 0.0, "isotope": "33S", "quadrupole_coupling_size_MHz": 2.66, "highest_NQR_line_MHz": 1.33}}}, "structure": {"cell": {"a": 3.824, "c": 6.634}, "sites": [["Gd", "1a", 0, 0, 0], ["Y", "1b", "1/3", "2/3", 0.4353], ["O", "1a", 0, 0, 0.3495], ["O", "1b", "1/3", "2/3", 0.0916], ["S", "1c", "2/3", "1/3", 0.7151]], "relaxed_in": "r²SCAN", "starting_structure": "a calculated one from the Open Quantum Materials Database"}, "ground_state": {"method": "r²SCAN", "program": "dft", "energy_above_hull_meV_per_atom": 2, "magnetic_order": "antiferromagnetic"}, "notes_on_the_results": {"notes": ["By Löwdin's projections, O1's p orbital along the axis of Vzz holds 1.68 electrons, and the two across it 1.66 each on average; O2's p orbital along the axis of Vzz holds 1.68 electrons, and the two across it 1.65 each on average. These counts move charge from anions to cations, so they compare only between sites with like neighbours, and to about 0.03 electron. In our tests an imbalance of under 0.2 electron followed the gradient poorly."]}, "run_times": {"this_property": ["r²SCAN single point with electric field gradients (20 atoms, 144 k-points, spin-polarised): 49 s on 16 vCPUs (Intel Xeon).", "r²SCAN single point (20 atoms, 144 k-points, spin-polarised): 55 s on 16 vCPUs (Intel Xeon).", "Together these used 28 vCPU-minutes."]}}